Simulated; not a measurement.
{"formula": "Ba3(VO)2(PO4)4", "space_group": "P-1", "property": "point defect", "of": {"defect": "K on Ba's site", "site": ["Ba", "2i", 0.421, 0.7863, 0.412]}, "method": {"name": "HSE06 supercell at one k-point, with the atoms held where r²SCAN left them after a search in PBEsol, and corrected for its size", "program": "VASP 6.6.1, with our DFT code for the band gap and the permittivities, and pydefect 0.10.1 for the correction", "known_error": "Only two deep acceptors' levels were checked, which were 0.06 and 0.13 eV deeper than measured; it binds localised holes less deeply than our study in r²SCAN, by up to 2 eV in the widest gaps."}, "notes": ["Charges from +1 to −1 were calculated, in a supercell of 81 atoms whose images lie 10.8 Å apart. There, at one mean-value k-point, away from Γ, VASP relaxed nine defect structures with PBEsol, and then, with r²SCAN, the best at each charge that the defect held. A relaxation stops, often at its first step in the second functional, once it is predicted to gain under 4 meV more in the first or 8 meV in the second, and that gain is counted. One that runs out of steps may have up to 50 meV left. The size correction (after Kumagai and Oba) uses a static permittivity of 8.5 to 15.4 by axis. Of two sites it is on the one that is lowest at a charge of −1, by 0.15 eV in PBEsol. Its other charges were started only there, and on another site its levels may differ.", "Only the nearest neighbours are listed, so longer bonds may be left out.", "In such a compound of V, HSE06's gap may be too wide as well as too narrow, and the levels' depths err with it.", "The remaining notes are on the crystal's structure and ground state.", "The gap in r²SCAN is typically 20 to 30% too narrow, by our tests."], "caution": "Some of these results are doubtful; see the notes after them.", "values": {"host_band_gap_eV": 3.22, "stable_charges": [0, -1], "further_charges_may_be_stable": true, "transition_levels": [{"charges": "0/-1", "above_valence_band_eV": 0.65, "below_conduction_band_eV": 2.56}]}, "structure": {"cell": {"a": 4.747, "b": 8.826, "c": 9.494, "alpha": 89.07, "beta": 77.82, "gamma": 79.05}, "sites": [["Ba", "1a", 0, 0, 0], ["Ba", "2i", 0.421, 0.7863, 0.412], ["V", "2i", 0.2522, 0.5998, 0.7682], ["P", "2i", 0.1906, 0.6288, 0.1348], ["P", "2i", 0.2879, 0.1492, 0.2873], ["O", "2i", -0.0031, 0.7548, 0.2378], ["O", "2i", 0.0055, 0.2041, 0.2263], ["O", "2i", 0.0543, 0.4826, 0.1317], ["O", "2i", 0.2042, 0.1006, 0.4431], ["O", "2i", 0.2399, 0.5433, 0.6098], ["O", "2i", 0.2689, 0.6865, 0.9831], ["O", "2i", 0.4417, 0.2886, 0.2932], ["O", "2i", 0.4748, 0.575, 0.1959], ["O", "2i", 0.4717, 0.0162, 0.1895]], "relaxed_in": "r²SCAN", "starting_structure": "a guess, made by putting other elements into another crystal's structure, and relaxing or resizing it with learned potentials"}, "ground_state": {"method": "r²SCAN", "program": "our DFT code", "energy_above_hull_meV_per_atom": 0, "magnetic_order": "none"}, "notes_on_the_results": {"notes": ["VASP then ran HSE06 on two of the defect's structures and on the perfect cell, with the atoms held. Those are the states that were stable in r²SCAN or might become so, and the hybrid hasn't tested any other charge. The valence-band top is the perfect cell's highest level, moved by r²SCAN's step from its k-point to the true top, and the gap of 3.2 eV is HSE06's by our DFT code.", "As the Fermi level rises through the gap, the defect's charge goes from 0 to −1. (0/−1) lies 0.65 eV above the valence-band top and 2.56 eV below the conduction-band bottom. No positive state was found to be stable in the gap (but no starting structure put a second hole into the first one's distortion).", "Counting from the valence-band top, the study from r²SCAN's energies, in the same gap, has (0/−1) at 1.18 eV. That study's energy at a charge of 0 isn't plain r²SCAN's, whose self-interaction tends to spread a carrier. The trapped hole's energy is taken from its orbital, as calculated in the same structure without that carrier.", "At a charge of −1, it has 10 O at 2.71 to 3.16 Å, where Ba had 10 O at 2.73 to 3.04 Å. At a charge of 0, with one unpaired electron and 82% of the atoms' spin on two O, it has 10 O at 2.71 to 3.23 Å, where Ba had 10 O at 2.73 to 3.04 Å.", "At a charge of 0, HSE06 leaves a force of 0.9 eV/Å, net of any in the perfect cell, on an atom, so that state might gain up to some tenths of an eV by relaxing. With self-interaction taken out, the study in r²SCAN traps a hole 1.18 eV from the valence-band top, at a charge of 0. Methods can differ by half an eV or more on such a carrier, even on one structure."]}, "run_times": {"this_property": ["Our DFT code, r²SCAN single point (27 atoms, 36 k-points): 8 s on 16 vCPUs (Intel Xeon).", "Our DFT code, HSE06 single point with band energies (27 atoms, 36 k-points, bands at 3 k-points): 7.8 min on 32 vCPUs (Intel Xeon).", "Our DFT code, r²SCAN single point with band energies (27 atoms, 63 k-points, bands at 4 k-points): 11 s on 16 vCPUs (Intel Xeon).", "Our DFT code, r²SCAN DFPT Γ-point phonons, permittivity and Born charges with their ground state (27 atoms, 48 k-points, further k-points of its own for the field's response): 2.3 min on 16 vCPUs (Intel Xeon).", "pydefect, finite-size charge corrections, 18 runs: 1 to 4 s each on 4 vCPUs, summing to 40 s.", "Its runs, timed or not, include those on the perfect crystal, and the semilocal search for the defect's structures."]}}